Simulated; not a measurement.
{"formula": "LaYMn2Si2C", "space_group": "Cm", "property": "relaxed structure and formation energy", "method": {"name": "r²SCAN", "program": "dft", "known_error": "On magnetic metals in our tests, it missed measured formation enthalpies by 0.08 eV per atom and volumes by 2% on average. Its competing phases and elements may have used any of our builds. Put on one zero, their energies agreed within 0.13 meV per atom in nine of ten, but about one magnetic run in fifty ended in another state."}, "notes": ["A learned potential took the relaxation's first steps, and DFT finished it. No distortion of lower symmetry was looked for, except any that an order of spins or orbitals brings, so the crystal may be unstable against one.", "The hull is built from a list of measured and predicted phases of these elements, in the same method. Most of those were relaxed by a learned potential and then loosely by DFT, which in a few left the potential's cell as it was.", "In our tests the cohesive energies of 22 transition metals missed by 0.4 eV per atom on average, and a compound carries its elements' errors in proportion.", "A label such as Mn1 counts that element's sites, in the structure's order.", "Our list of phases has no other structure of this formula, so none was compared.", "r²SCAN can give a metal moments that are too large, or that the real one lacks, and can choose the wrong order."], "caution": "Some of these results are doubtful; see the notes after them.", "values": {"formation_energy_eV_per_atom": -0.587, "energy_above_hull_meV_per_atom": 25, "cohesive_energy_eV_per_atom": 5.08, "band_gap_eV": 0.0, "states_at_fermi_level_per_eV_per_atom": 0.21, "unenhanced_sommerfeld_coefficient_mJ_per_K2_per_mol_of_atoms": 0.5, "density_g_per_cm3": 5.44, "volume_Å3_per_atom": 17.71, "magnetic_order": "ferrimagnetic", "kind_of_order_is_decided_in_this_method": true, "net_moment_μB_per_formula_unit": 0.02, "dimensions_of_bonding": 3, "is_polar": true, "nearest_neighbours_Å": {"Mn–C": 1.91, "Mn–Si": 2.46, "Y–C": 2.58, "La–C": 2.72}, "neighbours": {"La": "2 C at 2.72 Å (96° apart), 5 Si (3 at 3.13 and 2 at 3.16 Å), 6 Mn at 3.18 to 3.43 Å and 3 Y (1 at 3.43 and 2 at 3.77 Å)", "Y": "2 C at 2.58 Å (103° apart), 5 Si (2 at 3.11, 2 at 3.14 and 1 at 3.16 Å), 6 Mn at 3.14 to 3.48 Å and 3 La (1 at 3.43 and 2 at 3.77 Å)", "Mn1": "1 C at 1.92 Å, 3 Si (1 at 2.46 and 2 at 2.50 Å), 2 Mn at 2.90 Å, 2 Y at 3.14 Å and 3 La (1 at 3.34 and 2 at 3.36 Å)", "Mn2": "1 C at 1.91 Å, 3 Si (2 at 2.46 and 1 at 2.52 Å), 2 Mn at 2.90 Å, 3 La (2 at 3.18 and 1 at 3.43 Å) and 3 Y (1 at 3.28 and 2 at 3.38 Å)", "Si1": "3 Mn at 2.46 Å, 1 Si at 2.53 Å, 2 La at 3.13 Å and 3 Y (2 at 3.14 and 1 at 3.16 Å)", "Si2": "3 Mn (2 at 2.50 and 1 at 2.52 Å), 1 Si at 2.53 Å, 2 Y at 3.11 Å and 3 La (1 at 3.13 and 2 at 3.16 Å)", "C": "2 Mn at 1.91 and 1.92 Å (175° apart), 2 Y at 2.58 Å and 2 La at 2.72 Å [CMn₂Y₂La₂ octahedron, angles 81 to 103°]"}, "lowest_mixture_of_other_formulas": [{"formula": "Y2Mn2Si2C", "space_group": "C2/m", "share_of_atoms": 0.5, "formation_energy_eV_per_atom": -0.654, "structure_is_from": "OQMD"}, {"formula": "LaMn2Si2", "space_group": "I4/mmm", "share_of_atoms": 0.218, "formation_energy_eV_per_atom": -0.631, "structure_is_from": "the Materials Project"}, {"formula": "LaMnSi", "space_group": "P4/nmm", "share_of_atoms": 0.131, "formation_energy_eV_per_atom": -0.609, "structure_is_from": "the Materials Project"}, {"formula": "La11Mn3C18", "space_group": "R-3", "share_of_atoms": 0.127, "formation_energy_eV_per_atom": -0.378, "structure_is_from": "the Materials Project"}, {"formula": "LaSi", "space_group": "Cmcm", "share_of_atoms": 0.024, "formation_energy_eV_per_atom": -0.809, "structure_is_from": "the Materials Project"}], "energy_above_that_mixture_meV_per_atom": 25}, "structure": {"cell": {"a": 11.115, "b": 4.036, "c": 7.163, "beta": 129.49}, "sites": [["La", "2a", 0, 0, 0], ["Y", "2a", 0.1315, 0, 0.5821], ["Mn", "2a", 0.3676, 0, 0.2101], ["Mn", "2a", 0.7712, 0, 0.381], ["Si", "2a", 0.4243, 0, 0.6033], ["Si", "2a", 0.7092, 0, -0.0236], ["C", "2a", 0.5742, 0, 0.3118]], "relaxed_in": "r²SCAN", "before_relaxation": {"source": "a calculated one from the Open Quantum Materials Database", "space_group": "Cm", "cell": {"a": 10.947, "b": 3.998, "c": 7.064, "beta": 129.93}, "sites": [["La", "2a", 0, 0, 0], ["Y", "2a", 0.1215, 0, 0.5899], ["Mn", "2a", 0.3674, 0, 0.2137], ["Mn", "2a", 0.7629, 0, 0.3898], ["Si", "2a", 0.3964, 0, 0.5692], ["Si", "2a", 0.7305, 0, 0.0264], ["C", "2a", 0.5686, 0, 0.3139]]}}, "notes_on_the_results": {"notes": ["The states at the Fermi level are averaged over about 0.1 eV. Its bands overlap so little that this average may be what gives it most of them, so they and the Sommerfeld coefficient are only rough.", "The formation energy is relative to double hcp La, hcp Y (ferromagnetic in r²SCAN, unlike the real metal; the moments lower that metal by about 40 meV per Y atom), antiferromagnetic δ-Mn (lower in r²SCAN than its usual form), diamond Si and graphite.", "Its opposed Mn moments are equal, as in an antiferromagnet, and it counts as ferrimagnetic only because no symmetry relates their sites.", "It has no gap, as the valence and conduction bands overlap, by at least 0.16 eV."]}, "run_times": {"relaxation_and_ground_state": ["The learned potential PET-OMat, first guess at the structure, which DFT may not use (7 atoms): 12 s on 4 vCPUs (AMD EPYC).", "r²SCAN single point (7 atoms, 96 k-points, spin-polarised): 2.9 min on 4 vCPUs (AMD EPYC).", "r²SCAN relaxation, 3 runs: from 21 s (7 atoms, 360 k-points, 8 steps) to 34 s (14 atoms, 180 k-points, spin-polarised, 7 steps) on 16 vCPUs (AMD EPYC), summing to 84 s.", "r²SCAN single point (7 atoms, 360 k-points, light settings): 15 s on 4 vCPUs (AMD EPYC).", "r²SCAN single point, 19 runs (spin-polarised): from 12 s (7 atoms, 360 k-points, light settings) to 27 s (14 atoms, 432 k-points) on 16 vCPUs (AMD EPYC), summing to 6.3 min.", "r²SCAN single point with band energies, 3 runs (7 atoms, 720 k-points, spin-polarised): from 24 s (bands at 25 k-points) to 34 s (bands at 477 k-points) on 16 vCPUs (AMD EPYC), summing to 83 s.", "Together these used 2.6 vCPU-hours."]}}